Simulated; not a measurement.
{"formula": "Hf2TiZn3", "space_group": "P4/mmm", "property": "Bader charges", "method": {"name": "r²SCAN, with Bader's analysis of the density", "program": "our DFT code", "known_error": "In our tests on over 100 crystals, our DFT code's and VASP's mean charges of an element differed by 0.01 e in the median, and by about 0.3 e at most, in perchlorates, where our DFT code's match a calculation with all the electrons."}, "notes": ["A Bader charge is not an oxidation state: in a salt it's usually smaller, and in an alloy it also counts how the atoms share the space.", "Our own script averages the atoms' charges, and gives any maximum of the density on a bond between two like atoms of a non-metal or metalloid to those atoms.", "Electrons between the atoms, as in an electride, count as an atom's unless the density has a maximum there.", "The values leave out spin–orbit coupling."], "values": {"mean_charges_e": {"Hf": 1.06, "Ti": 1.08, "Zn": -1.06}, "mean_basin_volumes_Å3": {"Hf": 16.6, "Ti": 12.2, "Zn": 18.5}}, "structure": {"cell": {"a": 3.226, "c": 9.701}, "sites": [["Hf", "2g", 0, 0, 0.3272], ["Ti", "1a", 0, 0, 0], ["Zn", "1d", 0.5, 0.5, 0.5], ["Zn", "2h", 0.5, 0.5, 0.1512]], "relaxed_in": "r²SCAN", "starting_structure": "a calculated one from the Alexandria database"}, "ground_state": {"method": "r²SCAN", "program": "our DFT code", "energy_above_hull_meV_per_atom": 21, "magnetic_order": "none"}, "run_times": {"this_property": ["Our DFT code, r²SCAN single point with Bader charges (6 atoms, 972 k-points): 24 s on 4 vCPUs (AMD EPYC)."]}}